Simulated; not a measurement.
{"formula": "Mo4N3", "space_group": "Imm2", "property": "orbital make-up of the electronic states", "method": {"name": "r²SCAN, with Löwdin's projections of the states", "program": "our DFT code", "known_error": "In our tests on 61 crystals, our DFT code and VASP agreed within 0.05 eV on a centre and 1 point on a share nine times in ten, but another choice of orbitals often changes a share by 10 to 60% of itself, and typically moves a centre by 0.1 eV, or by 0.3 for an early metal's d and 0.7 for a metal's p."}, "notes": ["Our DFT code projects the states on free atoms' orbitals, made orthogonal by Löwdin's method, and our own script averages over energy, so counts and shares are approximate.", "A shell's centre is the mean energy of the middle 80% of its filled states, over all its element's atoms, and its marks are the means around their 10% and 90% points. Its count includes its share of the bonds, so a formally empty shell has one too.", "What a shell has below the lowest energy that is counted, as in the 2s bands of N, O and F, is left out, so its count can be short.", "Energies are from the Fermi level, and states are counted down to −12 eV. A shell may have gaps between its marks, so its centre is a mean and needn't be a level. Weight in a distant band can pull a mark far out, and the centre too.", "Densities of states are of both spins, and are converged to about 5%, except beside narrow peaks and in dips. Those at the Fermi level are averaged over about 0.1 eV, so beside a steep edge they take in its tail.", "The rest of the states lies in shells that aren't named, such as most elements' outer s, or in no orbital, as between the atoms. Most metals' empty p shells aren't projected on, so their neighbours' counts and shares take in part of that weight."], "structure": {"cell": {"a": 2.855, "b": 7.098, "c": 7.493}, "sites": [["Mo", "2a", 0, 0, 0], ["Mo", "2a", 0, 0, 0.3491], ["Mo", "4d", 0, 0.2039, 0.672], ["N", "2b", 0, 0.5, 0.0621], ["N", "4d", 0, 0.2999, 0.3863]], "relaxed_in": "r²SCAN", "starting_structure": "a calculated one from the Open Quantum Materials Database"}, "values": {"filled_shells": {"Mo 4d": {"electrons_per_atom": 4.7, "centre_eV": -3.64, "lower_mark_eV": -7.4, "upper_mark_eV": -0.8}, "N 2p": {"electrons_per_atom": 4.0, "centre_eV": -6.12, "lower_mark_eV": -8.0, "upper_mark_eV": -3.4}}, "states_at_the_fermi_level_per_eV_per_atom": 0.41, "mean_states_per_eV_per_atom_in_ranges_from_the_fermi_level": {"−1.5 to 0 eV": 0.39, "−0.3 to 0 eV": 0.4, "0 to 0.3 eV": 0.46, "0 to 1.5 eV": 0.53}, "shares_at_the_fermi_level_percent": {"Mo 4d": 83, "N 2p": 13, "the rest": 4}, "states_at_the_fermi_level_per_eV_per_atom_of_its_element": {"Mo 4d": 0.59, "N 2p": 0.13}}, "ground_state": {"method": "r²SCAN", "program": "our DFT code", "energy_above_hull_meV_per_atom": 4, "magnetic_order": "none"}, "notes_on_the_results": {"notes": ["Within 1.5 eV of the Fermi level the density of states, per eV and atom and averaged over about 0.1 eV, is highest (0.68) at +1.25 eV. Within 1.5 eV of the Fermi level it is lowest (0.31) at −1.25 eV."]}, "run_times": {"this_property": ["Our DFT code, r²SCAN single point with density of states (7 atoms, 13×13×13 k-mesh, 24×24×24 k-mesh for the density of states): 58 s on 16 vCPUs (AMD EPYC)."]}}